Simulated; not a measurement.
{"formula": "Ca5Pt4Au", "space_group": "P4/mmm", "property": "optical response and colour of a metal", "method": {"name": "r²SCAN", "program": "dft", "known_error": "In our tests on 21 metals, its reflectance near 633 nm missed the measured one by 4 percentage points in the median, but by 19 to 28 in copper, TiN and AuAl₂, and in an earlier test by 38 in VN."}, "notes": ["The spectrum is that of independent particles, without local fields or spin–orbit coupling. The free electrons' damping isn't calculated, but taken as 0.1 eV. The transitions between bands are smeared by 0.1 eV, and their lifetimes, which would smooth peaks and dips, are left out.", "A reflectance is a flat surface's at normal incidence, and the colour is that of its mirror reflection in daylight. They and ε are means over polarisations. The film is free-standing and has that mean ε, and the sunlight is AM1.5G. The sphere is far smaller than the wavelength, and a value for a range is a mean over photon energy.", "The lowest plasmon is taken as the first energy at which ε₁ rises through zero with an ε₂ under 2, or under 5 if that zero is sharp. The strongest peak of energy loss can lie far higher. Over 8 eV ε₁ often grazes zero, so the plasmon can be many eV wide, and another zero could have counted. Its energy hasn't been tested against measurement."], "values": {"unscreened_plasma_energy_of_free_electrons_eV": 4.5, "least_unscreened_plasma_energy_over_polarisations_eV": 4.08, "polarisation_of_plasmon_and_onset": "across c", "lowest_plasmon_eV": 10.56, "interband_onset_eV": null, "reflectance_percent": {"450 nm": 59, "550 nm": 70, "633 nm": 74, "650 nm": 75}, "permittivity_at_633_nm": {"ε1": -15, "ε2": 13}, "interband_ε2": {"0.5 eV": 14, "0.75 eV": 31, "1 eV": 41, "1.25 eV": 57, "1.5 eV": 38, "2 eV": 12, "3 eV": 5.0, "5 eV": 4.1}, "plasmonic_quality_−ε1/ε2_at_633_nm": 1.2, "colour_CIELAB": {"L*": 87, "a*": 0, "b*": 10, "C*": 10}, "sunlight_absorbed_by_an_opaque_piece_percent": 33, "daylight_through_a_10_nm_film_percent": 35, "width_of_hyperbolic_range_eV": 0.0, "absorption_of_a_small_sphere_in_water_um2_per_um3": {"400 to 700 nm": 30, "700 to 1350 nm": 3.0}, "mean_interband_ε2_from_800_to_2500_nm": 39}, "structure": {"cell": {"a": 3.497, "c": 17.476}, "sites": [["Ca", "1a", 0, 0, 0], ["Ca", "2g", 0, 0, 0.1946], ["Ca", "2g", 0, 0, 0.3897], ["Pt", "2h", 0.5, 0.5, 0.0979], ["Pt", "2h", 0.5, 0.5, 0.2944], ["Au", "1d", 0.5, 0.5, 0.5]], "relaxed_in": "r²SCAN", "starting_structure": "a calculated one from the Alexandria database"}, "ground_state": {"method": "r²SCAN", "program": "dft", "energy_above_hull_meV_per_atom": 34, "magnetic_order": "none"}, "notes_on_the_results": {"notes": ["The free electrons' plasma energy is 4.50 eV (4.7 across c and 4.1 along c). The plasmon is given for light polarised across c, where the crystal conducts best. That polarisation's ε₁ first rises through zero at 0.71 eV, but with an ε₂ of 34 that is too damped to count as a plasmon. The lowest zero that is sharp, or has little loss, is the plasmon at 10.56 eV.", "Up to 8 eV, the mean ε₂ of the transitions between bands has local peaks of 58 at 1.2 eV and 6.7 at 5.7 eV. For light polarised across c, the ε₂ of the transitions between bands is already over 1 at 0.3 eV, the lowest energy that is looked at, so no onset is given. A clear window, in which it stays under 1 just above the plasmon, is looked for only where the plasmon lies under 5 eV.", "Between 0.5 and 5 eV, a small sphere of it in water absorbs with its most prominent peak at 3.44 eV, where its cross-section for each volume is 68 μm² per μm³ and ε is −1.9 + 4.3i for the polarisation that absorbs most. The sphere's plasmon needs ε₁ near −3.5 and a small ε₂.", "From 0.54 eV to 0.70 eV, ε₁ is negative for one polarisation and positive for another, and that is the widest of several such stretches. But to count as hyperbolic it has to be larger in size than ε₂ in both, and no such range is 0.05 eV wide. Within that stretch it comes nearest at 0.62 eV, where ε is −8.6 + 31i across c and 8.1 + 41i along c."]}, "run_times": {"this_property": ["r²SCAN single point with independent-particle optics (10 atoms, 324 k-points, 162-point k-mesh for the optics, 179 bands, k·p interpolation between the k-points): 99 s on 4 vCPUs (AMD EPYC)."]}}